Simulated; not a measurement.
{"formula": "MgTiO3", "space_group": "R-3", "property": "the band gap in LAK, TASK, mTASK or HLE17, semilocal stand-ins for a hybrid", "method": {"name": "a meta-GGA made for gaps, starting from the crystal as relaxed in r²SCAN", "program": "VASP 6.6.1", "settings": {"functional": "TASK"}, "run_in": "TASK", "in_general": "Each meta-GGA is self-consistent on the ground state's structure and magnetic order, without spin–orbit coupling. In our tests against measured gaps, mean errors for s–p semiconductors and wide-gap insulators were: TASK +0.1 and −0.5 eV, mTASK +0.4 and +0.5, LAK −0.2 and −2.4, HLE17 −0.3 and −1.7, and r²SCAN −0.6 and −2.5. All were low for oxides with empty d shells, and TASK averaged −0.7 in oxides and fluorides. VASP gives the levels, and our own scripts find the band edges. Any check in GPAW calls Libxc through a wrapper of our own for LAK and HLE17, and makes some of its PAW files afresh."}, "structure": {"cell": {"a": 5.054, "c": 13.879}, "sites": [["Mg", "6c", 0, 0, 0.1454], ["Ti", "6c", 0, 0, 0.356], ["O", "18f", 0.0177, 0.3717, 0.92]], "relaxed_in": "r²SCAN", "starting_structure": "a measured one from the Crystallography Open Database"}, "values": {"band_gap_in_TASK_in_eV": 4.51, "excess_of_the_least_direct_gap_over_the_band_gap_in_TASK_in_eV": 0.02}, "notes_on_the_results": {"notes": ["Band gap in TASK, by VASP, on the structure that r²SCAN gave: 4.51 eV, indirect, from a point near k = (0.43, −0.41, 0.35) to a point near k = (0.21, 0.32, 0.51). At their nearest, the two edges' k-points lie 0.29 Å⁻¹ apart. The least direct gap is 4.53 eV, at a point near k = (0.01, 0.44, 0.35). Here k is in the reciprocal axes of the conventional cell.", "Band gap in r²SCAN itself, by our DFT code in the ground state: 4.06 eV, indirect, from a point near k = (0.43, −0.41, 0.33) to a point near k = (0.17, 0.33, 0.46)."]}, "run_times": {"this_calculation": ["VASP, TASK ground state and band-edge search (10 atoms, 98 k-points): 2.7 min on 16 vCPUs (AMD EPYC)."]}}